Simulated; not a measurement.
{"material": "amorphous Ge₄₃Te₅₇", "nominal_atomic_percent": {"Ge": 43.0, "Te": 57.0}, "how_its_cells_were_made": "A learned potential (a NEP) cooled 6 melts of about 100 atoms (starting temperature 1200 K) at 0.7 to 6.3 K/ps, under 0.3 GPa, and another, PET-MAD, annealed them. VASP, in r²SCAN+rVV10 without spin, then relaxed each glass's atoms and volume at 0 K. The melts were cooled under a load, which was chosen to bring six trial glasses near their measured densities. So fast a quench leaves more disorder than a real glass has, and the composition may really crystallise or unmix.", "cell": "Number 4 of 4. One cell's values scatter about the glass's.", "atoms_in_the_cell": {"Ge": 43, "Te": 57}, "structure": {"method": "A learned potential's quench, last relaxed in r²SCAN+rVV10 by our DFT code.", "cubic_cell_side_angstrom": 14.634, "positions_angstrom": {"Ge": [[1.06, 4.79, 3.05], [8.1, 7.37, 5.49], [9.59, 0.82, 14.39], [1.78, 10.6, 3.52], [2.74, 12.19, 14.04], [7.84, 10.06, 11.33], [13.99, 1.88, 2.55], [2.67, 14.35, 2.77], [13.19, 10.77, 5.28], [2.68, 6.85, 13.77], [7.96, 14.06, 11.47], [13.76, 6.29, 0.48], [13.68, 14.53, 4.14], [5.93, 1.79, 11.05], [11.13, 4.46, 8.27], [10.41, 3.76, 1.54], [2.05, 8.13, 7.19], [7.16, 1.88, 7.78], [14.63, 3.68, 7.56], [13.98, 10.87, 12.0], [10.29, 6.31, 13.4], [13.72, 10.18, 9.31], [9.93, 11.52, 0.39], [5.28, 9.48, 0.46], [4.64, 1.01, 3.69], [9.34, 0.05, 4.8], [7.71, 2.57, 2.71], [2.85, 14.52, 12.91], [7.93, 8.26, 8.68], [9.92, 8.24, 2.36], [8.68, 2.74, 11.28], [0.06, 6.9, 6.16], [5.61, 4.49, 5.08], [5.61, 5.84, 11.7], [10.13, 12.19, 4.27], [11.04, 8.68, 12.88], [2.29, 2.28, 10.15], [14.47, 6.65, 9.81], [10.38, 13.47, 11.25], [1.08, 8.34, 0.47], [2.43, 11.7, 7.94], [3.35, 4.42, 6.48], [13.7, 0.19, 10.36]], "Te": [[8.3, 9.64, 13.83], [9.07, 5.44, 11.27], [5.93, 8.39, 10.43], [0.44, 11.03, 0.03], [1.36, 2.56, 4.31], [14.38, 11.97, 7.33], [8.73, 6.3, 0.98], [14.34, 8.72, 4.14], [3.13, 8.64, 2.11], [1.42, 13.58, 4.94], [5.58, 3.64, 9.17], [13.16, 5.4, 3.04], [12.12, 0.4, 6.29], [4.05, 10.31, 12.84], [4.83, 0.82, 14.44], [12.74, 7.96, 8.04], [5.25, 6.8, 14.39], [2.62, 6.22, 4.56], [10.98, 1.39, 12.22], [5.04, 3.4, 2.67], [6.24, 6.76, 3.83], [4.51, 3.1, 12.88], [0.93, 1.66, 12.47], [11.92, 9.0, 0.91], [8.13, 2.99, 14.55], [8.15, 5.88, 7.64], [13.7, 7.84, 12.2], [8.01, 13.37, 14.12], [11.88, 12.29, 13.09], [12.34, 3.26, 5.98], [12.66, 12.25, 3.09], [0.91, 12.81, 10.79], [10.83, 10.64, 6.28], [5.64, 13.07, 6.35], [4.06, 6.61, 7.86], [1.51, 4.61, 0.45], [0.6, 1.1, 8.23], [11.11, 0.87, 1.78], [7.99, 3.33, 5.64], [2.81, 5.95, 11.36], [4.07, 12.41, 1.67], [0.85, 0.23, 1.03], [6.98, 14.6, 2.97], [6.6, 12.11, 10.37], [4.52, 0.98, 6.35], [11.75, 13.13, 9.13], [9.83, 2.13, 8.84], [13.32, 4.17, 10.0], [1.81, 9.48, 9.46], [8.29, 13.52, 7.04], [8.47, 10.46, 2.91], [3.26, 10.05, 5.79], [11.99, 4.37, 13.97], [7.39, 9.65, 6.55], [10.53, 7.09, 4.6], [9.98, 9.26, 10.05], [3.8, 14.61, 10.37]]}}, "density": {"method": "The volume that VASP's r²SCAN+rVV10 gave after the learned potential's quench.", "known_error": "It was about 4% under the measured density in 32 chalcogenide glasses and films.", "g_per_cm3": 5.51}, "thermal_conductivity": {"method": "Calculated by the harmonic theory of Allen and Feldman, in r²SCAN+rVV10 without spin, by our plane-wave PAW DFT code. That relaxed the cell's atoms again at its volume, to 0.003 eV/Å, and found its force constants by perturbation theory, at 300 eV and Γ. They were interpolated to 4×4×4 wavevectors. The long-ranged forces of the Born charges are left out in this cell, where the filled and empty levels at that k-point, which may be a defect's, lie within 0.5 eV, and the levels there are smeared by 0.05 eV. A mode's diffusivity sums its couplings to the others by the heat flux, and we gave that sum's delta function a Gaussian's standard deviation of 0.3 meV, which is four spacings of the lower half of the modes. The modes have Bose–Einstein statistics, and the structure is frozen at every temperature. Anharmonicity, the long free paths of sound waves, any electrons' heat and a film's interfaces are left out.", "known_error": "It usually reads low, and it failed its check on changes. For about 35 chalcogenide glasses and films at room temperature, it gave a median of about 0.75 of the measured value, and 0.6 to 1.15 for eight in ten. Most bulk selenides read about 0.7, as did Ge₂Sb₂Te₅, the best-measured film, while one laboratory's films and two Te-rich glasses mostly read high. It followed the changes among bulk Ge–Ga–Se glasses, but among like tellurides it did worse than assuming none. Other temperatures are unchecked, and many such glasses soften or crystallise below 600 K.", "at_300_k_w_per_m_k": 0.151, "along_x_y_and_z_at_300_k_w_per_m_k": [0.138, 0.164, 0.152], "by_temperature_w_per_m_k": {"100 K": 0.141, "150 K": 0.147, "200 K": 0.15, "250 K": 0.151, "300 K": 0.151, "400 K": 0.152, "500 K": 0.152, "600 K": 0.152}}, "notes_on_the_results": {"remarks": ["3 of the 6 melts showed Bragg peaks at first, and ended amorphous only when cooled again, faster.", "2 of the 6 melts ended with crystallites or stacked layers, and are left out."]}, "run_times": ["r²SCAN+rVV10 relaxation, perturbation theory and Allen–Feldman sums in our DFT code (100 atoms): 1,028 s on 16 vCPUs (AMD EPYC)."]}